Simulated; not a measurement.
{"formula": "Zn2WO4", "space_group": "C2/c", "property": "point defect", "of": {"defect": "Li on Zn's site"}, "method": {"name": "DD-RSH-CAM supercell at one k-point, with the atoms held where r²SCAN left them after a search in PBEsol, and corrected for its size", "program": "VASP 6.6.1, with our DFT code for the band gap and the permittivities, and pydefect 0.10.1 for the correction", "known_error": "Four deep acceptors' levels were 0.4 to 1.2 eV deeper than measured."}, "notes": ["Charges from +1 to −1 were calculated, in a supercell of 70 atoms whose images lie 10.2 Å apart. There, at one mean-value k-point, away from Γ, VASP relaxed ten defect structures with PBEsol, and then, with r²SCAN, the best at each charge that the defect held. A relaxation stops, often at its first step in the second functional, once it is predicted to gain under 4 meV more in the first or 8 meV in the second, and that gain is counted. One that runs out of steps may have up to 50 meV left. The size correction (after Kumagai and Oba) uses a static permittivity of 13 to 31 by axis.", "This Li has no valence electron left to give once the defect's charge is −1, so at +1 the further holes are on the host's atoms. Only the nearest neighbours are listed, so longer bonds may be left out.", "The remaining notes are on the crystal's structure and ground state.", "The gap in r²SCAN is typically 20 to 30% too narrow, by our tests."], "caution": "Some of these results are doubtful; see the notes after them.", "structure": {"cell": {"a": 7.924, "b": 10.906, "c": 4.787, "beta": 115.23}, "sites": [["Zn", "8f", 0.1433, 0.1192, 0.4662], ["W", "4e", 0, 0.6029, 0.25], ["O", "8f", 0.1522, 0.4502, 0.1577], ["O", "8f", 0.1512, 0.2948, 0.676]], "relaxed_in": "r²SCAN", "starting_structure": "a calculated one from the Open Quantum Materials Database"}, "values": {"host_band_gap_eV": 2.12, "stable_charges": [1, -1], "further_charges_may_be_stable": true, "transition_levels": [{"charges": "+1/-1", "above_valence_band_eV": 1.13, "below_conduction_band_eV": 0.99}]}, "ground_state": {"method": "r²SCAN", "program": "our DFT code", "energy_above_hull_meV_per_atom": 92, "magnetic_order": "none"}, "notes_on_the_results": {"notes": ["VASP then ran DD-RSH-CAM on three of the defect's structures and on the perfect cell, with the atoms held. Those are the states that were stable in r²SCAN or might become so, and the hybrid hasn't tested any other charge. The valence-band top is the perfect cell's highest level, moved by r²SCAN's step from its k-point to the true top, and the gap of 2.1 eV is DD-RSH-CAM's by our DFT code. These values leave out spin–orbit coupling, which narrows the ground state's gap by 0.05 eV. DD-RSH-CAM's share of exact exchange falls from 100% at short range to 16% at long range, which is the inverse of the crystal's electronic permittivity, and is half way between at 0.4 Å. Where a band edge is made of d levels whose shell isn't full, DD-RSH-CAM's gap can be far too wide: by 1 to 3 eV in the monoxides from MnO to NiO (Liu et al., 2020, J. Phys.: Condens. Matter 32, 015502). In our tests it is 0.7 eV too wide in TiO₂, whose shell is empty, and in LiCoO₂, whose cobalt has no moment, it is 6.5 eV where HSE06 gives 4.2.", "As the Fermi level rises through the gap, the defect's charge goes from +1 to −1. (+1/−1) lies 1.13 eV above the valence-band top and 0.99 eV below the conduction-band bottom. It takes more than one electron at once, but there the charge 0 lies 0.03 eV higher, so near that a negative U isn't shown.", "Counting from the valence-band top, the study from r²SCAN's energies, in HSE06's gap of 1.9 eV, has (+1/−1) at 0.90 eV. That puts (+1/−1) 0.97 eV below HSE06's conduction-band bottom.", "At a charge of −1, it has 3 O at 1.87 to 2.01 Å, where Zn had 3 O at 1.99 to 2.22 Å and 1 Zn at 2.33 Å (of which 1 Zn is now 2.64 Å away), and lies 0.4 Å off the site. At a charge of +1, it has 3 O at 1.87 to 1.97 Å, where Zn had 3 O at 1.99 to 2.22 Å and 1 Zn at 2.33 Å (of which 1 Zn is now 4.31 Å away), and lies 0.4 Å off the site, and one Zn atom has moved 2.0 Å away from the defect's site.", "At a charge of −1 at least one starting structure didn't settle, or rearranged the whole cell, and is left out."]}, "run_times": {"this_property": ["Our DFT code, r²SCAN DFPT permittivity and Born charges with their ground state (14 atoms, 144 k-points, further k-points of its own for the field's response): 99 s on 16 vCPUs (AMD EPYC).", "Our DFT code, RPA@r²SCAN dielectric matrix at one q-point with its ground state (14 atoms, 4 k-points, 781 empty bands, 150 eV screening cutoff): 15 s on 16 vCPUs (Intel Xeon).", "Our DFT code, DD-RSH-CAM single point (14 atoms, 90 k-points): 2.1 min on 16 vCPUs (AMD EPYC).", "Our DFT code, DD-RSH-CAM's screened stand-in single point with band energies (14 atoms, 90 k-points, bands at 4 k-points): 2.4 min on 16 vCPUs (AMD EPYC).", "Our DFT code, r²SCAN single point (14 atoms, 60 k-points): 7 s on 4 vCPUs (AMD EPYC).", "Our DFT code, HSE06 single point with band energies (14 atoms, 90 k-points, bands at 4 k-points): 2.4 min on 16 vCPUs (AMD EPYC).", "Our DFT code, r²SCAN single point with band energies (14 atoms, 96 k-points, bands at 4 k-points): 11 s on 4 vCPUs (AMD EPYC).", "Our DFT code, r²SCAN DFPT Γ-point phonons, permittivity and Born charges with their ground state (14 atoms, 144 k-points, further k-points of its own for the field's response): 2.7 min on 16 vCPUs (AMD EPYC).", "pydefect, finite-size charge corrections, 11 runs: 2 to 3 s each on 4 vCPUs (AMD EPYC), summing to 24 s.", "Its runs, timed or not, include those on the perfect crystal, and the semilocal search for the defect's structures."]}}